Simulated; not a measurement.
{"material": "amorphous Ta₁O₁.₈₂N₀.₄₅ on Ga₂AsP", "family": "amorphous insulators on silicon, germanium and other cubic channels", "design": {"channel": "Ga2AsP", "host": "Ta", "guest": null, "share": 0.1, "nitrogen": 0.2}, "what": "band alignment of amorphous Ta₁O₁.₈₂N₀.₄₅ and Ga₂AsP(001), as the mean of 10 stacks", "method": "A stack is periodic, with two abrupt interfaces on Ga₂AsP(001), and has no native oxide, interlayer, hydrogen or fixed charge. Both of the channel's faces end in Ga. The insulator has just enough extra anions to take the electrons of the faces' cut bonds. The channel is an unstrained, ordered cell of eight atoms, and not a random alloy. The insulator was melted and quenched between the faces by the learned potential PET-MAD, with every mass set to 25 u, under restraints that keep the channel whole, its back bonds free of anions, the anions apart and the film unpolarised. Then r²SCAN relaxed it for up to about eight steps at one k-point, with the channel's inner planes held, and lined up the two sides by the potentials at their atoms. The insulator's edges are medians over 6 cells of the glass alone, which PET-MAD quenched and r²SCAN relaxed. They are from PBE0 with 1/ε∞ of exact exchange, in one snapshot of PET-MAD's zero-point and 300 K vibrations. The channel's edges are HSE06's at r²SCAN's lattice, with the valence edge raised as spin–orbit coupling raises r²SCAN's. The code is our DFT code, but for the channel's lattice and spin–orbit shift and the glass's ε∞, which are VASP's. The optical permittivity is from r²SCAN in VASP.", "check_against_measurements": {"summary": "This method failed its check, against internal photoemission from one group on 12 channels and photoemission from seven groups on silicon. Between channels, a change in the insulator's conduction edge over the channel's valence edge was 0.68 eV off (root mean square), where 0.5 was allowed and predicting no change gives 0.70. A change of insulator was 0.69 eV off for electrons, against 0.64, and 0.87 for holes, against 0.92. Without silica, both were about twice as far off as predicting no change. Against internal photoemission, the conduction edges of insulators other than silica lay 0.5 eV too low on silicon, on average, and 0.5 eV too high on germanium. Barriers for holes were 0.7 eV too high on average, and Al₂O₃'s and HfO₂'s on silicon 0.9 to 2.3 eV too high. Nine of the alloy channels weren't compared, SiGe among them. The channel's gap, which the barrier for electrons subtracts, is unchecked, as are the density, the permittivity and the bonds.", "properties": {}}, "caveats": ["The potential feels no long-range field, and it sets where the ions near the interface end up, and so the interface's dipole. Melting eight pairs again in r²SCAN moved their mean barriers by up to 0.7 eV, and the standard errors leave that out.", "A stack has a gap if r²SCAN gives it over 0.3 eV at its one k-point. The others are averaged in, and the mean is unsound if they are the majority.", "By our own rule, a cell is partly crystallised if its cations' strongest Bragg peak is over half a perfect crystal's. Glassy ones have 0.15 to 0.4 of it, and some lie between.", "The hybrid's gaps of these glasses can miss those of real films by about 2 eV either way. Silica's is 9.9 eV against a measured 8.9 (Afanas'ev and Stesmans, 2000)."], "percent_of_stacks_with_a_gap": 100.0, "channel_gap_ev": 1.815, "values": {"electron_barrier_ev": 0.449, "hole_barrier_ev": 1.912, "insulator_gap_ev": 4.175, "density_g_cm3": 7.367, "optical_permittivity": 4.704}, "standard_errors_of_sampling": {"electron_barrier_ev": 0.091, "hole_barrier_ev": 0.087, "insulator_gap_ev": 0.057, "density_g_cm3": 0.04, "optical_permittivity": 0.062}, "standard_deviation_between_stacks_ev": 0.254, "with_the_glass_edges_from": {"r2scan": {"electron_barrier_ev": -0.038, "hole_barrier_ev": 1.391}, "hse06": {"electron_barrier_ev": 0.3, "hole_barrier_ev": 1.892}, "dielectric_dependent_pbe0_at_rest": {"electron_barrier_ev": 0.574, "hole_barrier_ev": 2.096}}, "partly_crystallised_but_counted_with_the_rest": {"stacks": "0 of 10", "cells_of_the_glass": "0 of 6"}, "definitions": "The barrier for holes is the channel's valence edge less the insulator's, and that for electrons is the insulator's conduction edge less the channel's. By our own rule, the glass's valence edge passes over one filled level for every 20 anions, which in oxides usually puts it 0.2 to 0.7 eV under the highest, and with nitrogen can put it further. Its conduction edge passes over up to as many empty levels that are spread over fewer than ten atoms.", "run_times": ["r²SCAN and HSE06 on the channel's crystal in our DFT code (8 atoms): 49 s on 16 vCPUs (AMD EPYC).", "melt, quench and vibrations of the glass with PET-MAD, 6 runs (98 atoms): 875 to 1,927 s each on 4 vCPUs (AMD EPYC, Intel Xeon).", "r²SCAN relaxation of the glass in our DFT code, 6 runs (98 atoms): 231 to 606 s each on 16 vCPUs (AMD EPYC, Intel Xeon).", "levels of the glass in our DFT code, once with HSE06 and twice with dielectric-dependent PBE0, 6 runs (98 atoms): 158 to 317 s each on 16 vCPUs (AMD EPYC).", "melt and quench of the insulator on the channel with PET-MAD, 10 runs (220 atoms): 683 to 1,591 s each on 16 vCPUs (AMD EPYC, Intel Xeon).", "r²SCAN relaxation of the stack in our DFT code, 10 runs (220 atoms): 181 to 378 s each on 16 vCPUs (AMD EPYC, Intel Xeon)."]}